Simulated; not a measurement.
{"formula": "KInVCl6", "space_group": "P-31c", "property": "band gap", "method": {"name": "HSE06, without phonons or spin–orbit coupling", "program": "dft", "known_error": "In our tests on 44 magnetic insulators of 3d metals, HSE06 missed the measured gap, mostly an edge of absorption, by 0.7 eV on average, and was usually too wide."}, "notes": ["Whether the gap is direct is judged in the zone of the magnetic cell, which is twice as large as the crystal's primitive cell and folds its bands.", "Excitations within a partly filled d shell can absorb light far below this gap.", "HSE06 with spin–orbit coupling isn't set up here for magnets.", "Spin–orbit coupling, which is left out, may change this gap.", "The remaining notes are on the crystal's structure and ground state.", "r²SCAN+U+rVV10 can choose the wrong magnetic order, or give one to a crystal that really has none."], "values": {"band_gap_eV": 2.97, "gap_type": "indirect, but nearly direct", "least_direct_gap_eV": 2.99, "band_gap_with_spin_orbit_eV": null, "sizes_of_the_largest_moments_within_atomic_spheres_μB": {"V": 2.49}}, "structure": {"cell": {"a": 6.502, "c": 13.467}, "sites": [["K", "2b", 0, 0, 0], ["In", "2c", "1/3", "2/3", 0.25], ["V", "2d", "2/3", "1/3", 0.25], ["Cl", "12i", 0.0047, 0.3689, 0.6442]], "relaxed_in": "r²SCAN+U+rVV10 (U = 1 eV on V)", "starting_structure": "a calculated one from the Alexandria database"}, "ground_state": {"method": "r²SCAN+U+rVV10", "program": "dft", "energy_above_hull_meV_per_atom": 0, "band_gap_eV": 2.21, "magnetic_order": "antiferromagnetic"}, "run_times": {"this_property": ["HSE06 single point with band energies (36 atoms, 6 k-points, bands at 6 k-points, spin-polarised): 2.6 min on 32 vCPUs (Intel Xeon)."]}}